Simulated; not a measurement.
{"formula": "Sc3Pd2Si3", "space_group": "Cmcm", "property": "relaxed structure and formation energy", "method": {"name": "r²SCAN", "program": "dft", "known_error": "On alloys and other crystals with few anions or none in our tests, it missed measured formation enthalpies by 0.05 eV per atom and volumes by 1.5% on average. Its competing phases and elements may have used any of our builds. Put on one zero, their energies agreed within 0.13 meV per atom in nine of ten, but about one magnetic run in fifty ended in another state."}, "notes": ["A learned potential took the relaxation's first steps, and DFT finished it. No distortion of lower symmetry was looked for, except any that an order of spins or orbitals brings, so the crystal may be unstable against one.", "The hull is built from a list of measured and predicted phases of these elements, in the same method. Most of those were relaxed by a learned potential and then loosely by DFT, which in a few left the potential's cell as it was.", "In our tests the cohesive energies of 22 transition metals missed by 0.4 eV per atom on average, and a compound carries its elements' errors in proportion.", "The states at the Fermi level are averaged over about 0.1 eV.", "A label such as Sc1 counts that element's sites, in the structure's order.", "The formation energy is relative to hcp Sc (ferromagnetic in r²SCAN, unlike the real metal; the moments lower that metal by about 40 meV per Sc atom), fcc Pd (ferromagnetic in r²SCAN, unlike the real metal; the moments lower that metal by about 10 meV per Pd atom) and diamond Si.", "Our list of phases has no other structure of this formula, so none was compared."], "values": {"formation_energy_eV_per_atom": -0.979, "energy_above_hull_meV_per_atom": 5, "cohesive_energy_eV_per_atom": 5.26, "band_gap_eV": 0.0, "states_at_fermi_level_per_eV_per_atom": 0.38, "unenhanced_sommerfeld_coefficient_mJ_per_K2_per_mol_of_atoms": 0.9, "density_g_per_cm3": 5.27, "volume_Å3_per_atom": 17.03, "magnetic_order": "none", "dimensions_of_bonding": 3, "is_polar": false, "nearest_neighbours_Å": {"Si–Si": 2.36, "Pd–Si": 2.42, "Sc–Si": 2.79}, "neighbours": {"Sc1": "5 Si (2 at 2.79, 2 at 2.92 and 1 at 2.97 Å), 4 Pd at 3.00 Å and 6 Sc (2 at 3.34 and 4 at 3.54 Å)", "Sc2": "6 Si (2 at 2.81, 2 at 2.89 and 2 at 2.90 Å), 4 Pd (2 at 2.94, 1 at 2.97 and 1 at 3.06 Å) and 5 Sc at 3.34 to 3.63 Å [1 more Si at 3.38 Å]", "Pd": "4 Si (2 at 2.42, 1 at 2.52 and 1 at 2.56 Å) and 6 Sc at 2.94 to 3.06 Å", "Si1": "2 Pd at 2.52 Å (112° apart) and 7 Sc (4 at 2.81, 2 at 2.92 and 1 at 2.97 Å)", "Si2": "1 Si at 2.36 Å, 3 Pd (2 at 2.42 and 1 at 2.56 Å) and 5 Sc (1 at 2.79, 2 at 2.89 and 2 at 2.90 Å)"}, "shortest_distances_of_other_pairs_Å": {"Pd–Pd": 3.26}, "lowest_mixture_of_other_formulas": [{"formula": "ScPdSi", "space_group": "Pmmn", "share_of_atoms": 0.562, "formation_energy_eV_per_atom": -1.01, "structure_is_by_analogy": true}, {"formula": "Sc3PdSi3", "space_group": "Pnma", "share_of_atoms": 0.438, "formation_energy_eV_per_atom": -0.949, "structure_is_by_analogy": true}], "energy_above_that_mixture_meV_per_atom": 5}, "structure": {"cell": {"a": 4.056, "b": 10.133, "c": 13.256}, "sites": [["Sc", "4c", 0, 0.1459, 0.25], ["Sc", "8f", 0, 0.4227, 0.1132], ["Pd", "8f", 0, 0.2852, 0.5923], ["Si", "4c", 0, 0.853, 0.25], ["Si", "8f", 0, 0.1027, 0.0418]], "relaxed_in": "r²SCAN", "before_relaxation": {"source": "a calculated one from the Open Quantum Materials Database", "space_group": "Cmcm", "cell": {"a": 4.069, "b": 10.138, "c": 13.263}, "sites": [["Sc", "4c", 0, 0.1464, 0.25], ["Sc", "8f", 0, 0.4241, 0.1138], ["Pd", "8f", 0, 0.2842, 0.5923], ["Si", "4c", 0, 0.8557, 0.25], ["Si", "8f", 0, 0.1023, 0.0424]]}}, "notes_on_the_results": {"notes": ["The relaxed crystal is itself among the listed phases, one built by analogy with a form of Sc₃Ni₂Si₃.", "No lower state came from starting with parallel or opposed spins."]}, "run_times": {"relaxation_and_ground_state": ["The learned potential PET-MAD, first guess at the structure, which DFT may not use (16 atoms): 10 s on 4 vCPUs (Intel Xeon).", "r²SCAN single point, 2 runs (16 atoms): 16 s (180 k-points, light settings) and 17 s (40 k-points, spin-polarised) on 4 vCPUs (AMD EPYC).", "r²SCAN single point, 9 runs: from 12 s (16 atoms, 180 k-points, spin-polarised, light settings) to 32 s (32 atoms, 90 k-points, spin-polarised, light settings) on 16 vCPUs, summing to 2.7 min.", "r²SCAN relaxation (16 atoms, 180 k-points, 5 steps): 16 s on 16 vCPUs (AMD EPYC).", "r²SCAN single point with band energies (16 atoms, 160 k-points, bands at 169 k-points): 24 s on 16 vCPUs (AMD EPYC).", "Together these used 57 vCPU-minutes."]}}